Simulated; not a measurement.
{"material": "amorphous SiO₂/largely crystalline HfO₂ with an oxide layer of 75% Mg and 25% Pr", "family": "dipole layers between amorphous silica and largely crystalline hafnia", "design": {"dopant": "Mg", "codopant": "Pr", "share": 25}, "added_cations_1e14_per_cm2": {"Mg": 5.44, "Pr": 1.81}, "method": "Learned potentials made this structure. NEP89 quenched the two films, and PET-MAD relaxed them, and then, with every mass set to 25 u, melted the middle of the stack at 5000 K, held it at 3200 K for 4.5 ps, cooled it to 1400 K in 9 ps and then to 100 K, and relaxed it. r²SCAN in our DFT code at 500 eV (PAW, Γ point, dipole correction) then relaxed it for up to 12 steps, towards 0.12 eV/Å. Atoms tagged 0 stayed where the potentials put them, and those tagged 2 moved as one body. The undoped stacks' and crystalline oxides' values were calculated beforehand in our DFT code, with the same PAW files. A threshold shift is the vacuum step of a blank, which is the same stack with a layer of HfO₂, less this stack's. The learned potential is poor for open 4f shells, so it melted La in place of Pr, and only the DFT relaxation tells the two apart. There Pr is trivalent, with its 4f electrons held in the core, so their levels are left out of the gap.", "check_against_measurements": "This method missed its check: for six elements, differences between mean shifts were 0.32 V off, where 0.25 was allowed and predicting no change gives 0.44. That supports a large change's direction, and not its size. The other quantities are unchecked. No measured shift was compared for Pr.", "limits": "There is no silicon channel, gate metal or fixed charge, and the layer was put at the interface by hand. The potentials have no explicit long-range electrostatics. PET-MAD's energies favour large dipoles more than r²SCAN's do, so it probably exaggerates differences between layers. The slab's free faces can set its gap. The melt's height is fixed by an assumed volume for each oxide, which the added thickness mostly repeats.", "note": "This is one small glass. Its step scatters from glass to glass by 0.6 to 1.2 V, depending on the layer, so only the mean of many is a prediction. A state's shares are as our DFT code divides it among the atoms, and another division would give other shares.", "caution": "Some of these results are doubtful; see the notes after them.", "zero_of_the_shifts": "The blank only adds HfO₂ to HfO₂, which should shift nothing, yet its vacuum step lies 0.26 ± 0.05 V from that of the stack with no layer, for an unknown cause. So the zero of these shifts is unsure by about that much, and those from the blank were mostly more negative than the measured ones.", "threshold_shift_of_all_cells_V": {"mean": -0.412, "standard_error": 0.072, "cells": 128, "mean_from_the_stack_with_no_layer": -0.147}, "r2SCAN": {"vacuum_step_hafnia_less_silica_eV": -0.412, "slab_gap_eV": 4.297, "highest_filled_state_shares": {"O": 0.95, "Si": 0.0, "Hf": 0.05, "Pr": 0.0, "Mg": 0.0}, "lowest_empty_state_shares": {"O": 0.47, "Si": 0.02, "Hf": 0.46, "Pr": 0.02, "Mg": 0.03}, "threshold_shift_V": -1.177, "largest_force_left_eV_per_angstrom": 0.087, "dopants": {"Mg": {"effective_coordination_number": 3.74, "oxygen_bond_angstrom": 2.018, "share_of_its_oxygens_on_Si": 0.5, "share_of_its_oxygens_on_Hf": 0.44}, "Pr": {"effective_coordination_number": 5.42, "oxygen_bond_angstrom": 2.456, "share_of_its_oxygens_on_Si": 0.42, "share_of_its_oxygens_on_Hf": 0.58}}, "Si_O_Si_bridges": 44, "oxygens_on_one_Si": 8, "O_O_bonds": 0}, "structure_from_the_learned_potentials": {"cell_angstrom": [10.5, 10.5, 28.0], "elements": "O Si O O Si O O O O O O O Si Si O O Si Si O O Si O O O O O O Si Si O Si Si O Si Si Si O Si O O O Si Si O O O O O Si Si O O Si Si O O O O O O Si O O O O Si O O O O Si O O O O Hf O O Hf O O O O O O O Hf O O O O O O Hf O O O O Hf O O O Hf Hf O O Hf Hf O O O O O O O O Hf O Hf O Hf Hf O Hf O Hf O Hf O Hf Hf O Hf O O Hf O Hf Hf O O Hf O Hf Pr O O Mg O O O Mg Mg Pr Mg Mg O Mg O O O", "tags": "11101010001001110000010010011111101100010101111100010010000101001011001012222211221111222121212211221211112221111112122212222121211121212221121111111111111111111", "positions_angstrom": [[2.646, 5.55, 9.964], [3.859, 0.344, 13.67], [0.069, 1.379, 9.894], [10.174, 3.996, 5.043], [5.628, 1.444, 11.607], [6.128, 1.006, 5.521], [5.605, 1.429, 9.999], [4.032, 7.667, 8.144], [0.287, 7.834, 7.359], [8.171, 8.088, 7.708], [6.591, 0.333, 12.229], [9.475, 1.37, 5.434], [5.433, 10.312, 6.415], [3.154, 4.159, 9.366], [9.643, 9.196, 9.675], [9.119, 0.259, 11.661], [9.619, 8.668, 8.109], [2.504, 10.096, 6.677], [2.319, 4.42, 5.421], [2.261, 8.677, 5.875], [0.765, 8.012, 5.814], [6.934, 7.018, 9.755], [1.303, 0.606, 6.304], [10.314, 9.224, 5.204], [8.35, 6.69, 12.037], [5.412, 8.695, 6.098], [7.575, 3.194, 5.345], [2.107, 6.667, 11.005], [4.442, 8.459, 11.803], [4.528, 3.852, 10.202], [6.925, 6.808, 11.345], [9.356, 0.298, 10.064], [10.132, 4.088, 9.662], [4.936, 7.294, 6.84], [5.134, 4.172, 11.667], [0.529, 2.868, 10.382], [6.409, 2.52, 7.647], [6.594, 1.3, 8.708], [6.242, 6.45, 7.287], [2.039, 3.037, 9.764], [8.523, 5.543, 8.267], [8.078, 0.222, 12.893], [10.264, 0.127, 6.088], [8.056, 0.991, 9.336], [0.242, 3.203, 11.937], [4.107, 9.348, 13.094], [6.068, 5.469, 11.667], [5.978, 7.991, 11.942], [9.132, 2.937, 5.751], [0.816, 5.0, 5.675], [6.099, 10.469, 7.898], [1.978, 7.944, 9.98], [6.217, 2.586, 6.022], [9.75, 4.507, 8.141], [0.851, 6.268, 11.835], [9.269, 3.171, 7.356], [0.504, 5.069, 7.273], [4.152, 6.164, 5.964], [0.719, 6.55, 5.111], [4.181, 9.149, 10.358], [3.755, 4.588, 6.194], [4.12, 4.316, 12.879], [2.544, 9.824, 8.269], [3.454, 4.271, 7.758], [9.085, 2.484, 17.181], [7.463, 6.754, 8.28], [6.187, 2.935, 12.086], [8.332, 1.534, 13.886], [3.888, 0.28, 6.274], [4.923, 3.544, 5.696], [3.186, 8.635, 9.155], [9.679, 10.195, 7.551], [1.547, 0.755, 19.329], [2.765, 2.447, 20.937], [0.039, 2.439, 21.132], [4.169, 7.688, 21.427], [2.797, 0.69, 22.888], [8.049, 0.691, 22.888], [10.435, 4.05, 16.974], [3.82, 2.674, 17.016], [0.033, 5.935, 21.136], [8.043, 4.19, 22.903], [1.138, 2.664, 17.846], [5.982, 3.896, 15.497], [3.559, 7.973, 15.63], [2.686, 5.429, 14.628], [9.416, 4.186, 21.427], [2.793, 4.187, 22.898], [0.358, 0.684, 22.947], [6.275, 1.91, 17.668], [2.756, 5.933, 20.94], [6.618, 6.252, 17.456], [8.006, 5.933, 20.942], [8.06, 5.784, 18.769], [8.016, 2.449, 20.942], [0.04, 9.434, 21.128], [5.933, 6.906, 14.692], [3.89, 7.768, 19.291], [1.507, 2.438, 22.519], [8.046, 7.686, 22.893], [0.565, 3.492, 15.181], [5.604, 7.693, 22.957], [5.36, 7.525, 16.487], [0.017, 0.943, 17.92], [6.691, 4.164, 18.875], [9.262, 4.154, 19.201], [4.169, 4.19, 21.427], [6.758, 2.441, 22.524], [5.286, 9.438, 21.135], [2.871, 10.294, 17.033], [9.055, 0.864, 19.269], [2.345, 0.604, 14.142], [9.352, 5.826, 17.015], [3.799, 4.148, 19.258], [0.403, 9.465, 18.234], [0.354, 7.687, 22.952], [5.383, 4.098, 17.309], [5.609, 0.69, 22.95], [9.421, 7.684, 21.424], [5.602, 4.19, 22.956], [10.037, 7.882, 17.424], [4.175, 0.691, 21.423], [2.794, 7.686, 22.894], [6.753, 5.939, 22.527], [5.29, 2.442, 21.134], [7.862, 2.464, 18.798], [5.282, 5.941, 21.141], [2.418, 9.44, 18.817], [2.763, 9.437, 20.939], [2.93, 6.029, 18.85], [2.167, 6.676, 16.013], [8.707, 4.482, 13.668], [1.506, 9.434, 22.519], [5.758, 9.399, 16.959], [8.015, 9.437, 20.94], [2.834, 2.288, 18.85], [0.352, 4.185, 22.953], [9.426, 0.686, 21.422], [6.756, 9.438, 22.521], [4.093, 0.672, 19.129], [8.513, 8.469, 16.354], [1.502, 5.934, 22.523], [4.107, 5.862, 17.161], [4.83, 0.603, 16.989], [2.867, 3.169, 14.722], [1.595, 5.166, 17.429], [0.661, 7.898, 15.591], [9.768, 5.179, 12.011], [10.437, 0.313, 16.019], [4.782, 0.835, 14.925], [8.228, 9.407, 13.792], [9.9, 2.866, 13.723], [8.715, 10.206, 15.476], [8.236, 6.908, 14.503], [1.586, 9.852, 15.507], [4.267, 6.147, 13.7], [1.745, 7.516, 18.06], [7.146, 3.286, 14.044], [9.197, 7.413, 19.217], [4.187, 1.314, 12.354], [3.462, 7.119, 11.982]]}, "structure_after_r2SCAN": {"cell_angstrom": [10.5, 10.5, 28.0], "elements": "O Si O O Si O O O O O O O Si Si O O Si Si O O Si O O O O O O Si Si O Si Si O Si Si Si O Si O O O Si Si O O O O O Si Si O O Si Si O O O O O O Si O O O O Si O O O O Si O O O O Hf O O Hf O O O O O O O Hf O O O O O O Hf O O O O Hf O O O Hf Hf O O Hf Hf O O O O O O O O Hf O Hf O Hf Hf O Hf O Hf O Hf O Hf Hf O Hf O O Hf O Hf Hf O O Hf O Hf Pr O O Mg O O O Mg Mg Pr Mg Mg O Mg O O O", "tags": "11101010001001110000010010011111101100010101111100010010000101001011001012222211221111222121212211221211112221111112122212222121211121212221121111111111111111111", "positions_angstrom": [[2.634, 5.526, 9.934], [3.751, 0.302, 13.468], [0.091, 1.368, 9.823], [10.174, 3.996, 5.043], [5.585, 1.383, 11.512], [6.128, 1.006, 5.521], [5.542, 1.427, 9.917], [4.032, 7.667, 8.144], [0.287, 7.834, 7.359], [8.171, 8.088, 7.708], [6.544, 0.24, 12.067], [9.475, 1.37, 5.434], [5.433, 10.312, 6.415], [3.171, 4.146, 9.35], [9.642, 9.201, 9.669], [9.126, 0.307, 11.625], [9.619, 8.668, 8.109], [2.504, 10.096, 6.677], [2.319, 4.42, 5.421], [2.261, 8.677, 5.875], [0.765, 8.012, 5.814], [6.948, 6.986, 9.756], [1.303, 0.606, 6.304], [10.314, 9.224, 5.204], [8.384, 6.619, 12.023], [5.412, 8.695, 6.098], [7.575, 3.194, 5.345], [2.119, 6.641, 10.981], [4.48, 8.399, 11.749], [4.608, 3.875, 10.07], [6.96, 6.747, 11.339], [9.369, 0.31, 10.028], [10.167, 4.07, 9.639], [4.936, 7.294, 6.84], [5.171, 4.111, 11.56], [0.559, 2.842, 10.345], [6.409, 2.52, 7.647], [6.594, 1.3, 8.708], [6.242, 6.45, 7.287], [2.082, 3.007, 9.761], [8.523, 5.543, 8.267], [8.008, 0.144, 12.777], [10.264, 0.127, 6.088], [8.055, 1.01, 9.327], [0.258, 3.145, 11.9], [4.11, 9.303, 13.011], [6.124, 5.392, 11.663], [6.007, 7.93, 11.907], [9.132, 2.937, 5.751], [0.816, 5.0, 5.675], [6.099, 10.469, 7.898], [1.98, 7.929, 9.97], [6.217, 2.586, 6.022], [9.75, 4.507, 8.141], [0.875, 6.238, 11.83], [9.269, 3.171, 7.356], [0.504, 5.069, 7.273], [4.152, 6.164, 5.964], [0.719, 6.55, 5.111], [4.218, 9.121, 10.322], [3.755, 4.588, 6.194], [4.066, 4.218, 12.682], [2.544, 9.824, 8.269], [3.454, 4.271, 7.758], [8.925, 2.442, 16.837], [7.463, 6.754, 8.28], [6.177, 2.851, 12.006], [8.192, 1.429, 13.815], [3.888, 0.28, 6.274], [4.923, 3.544, 5.696], [3.184, 8.631, 9.152], [9.679, 10.195, 7.551], [1.422, 0.703, 19.026], [2.623, 2.387, 20.614], [-0.102, 2.379, 20.809], [4.028, 7.629, 21.104], [2.656, 0.63, 22.565], [7.907, 0.631, 22.566], [10.288, 4.014, 16.681], [3.65, 2.647, 16.725], [-0.109, 5.876, 20.813], [7.901, 4.13, 22.58], [0.937, 2.684, 17.68], [5.749, 3.907, 15.221], [3.395, 7.965, 15.405], [2.629, 5.354, 14.399], [9.274, 4.126, 21.104], [2.651, 4.128, 22.575], [0.217, 0.624, 22.624], [6.129, 1.909, 17.363], [2.615, 5.873, 20.617], [6.448, 6.245, 17.218], [7.865, 5.873, 20.619], [7.915, 5.745, 18.472], [7.874, 2.389, 20.619], [-0.102, 9.374, 20.805], [5.839, 6.886, 14.541], [3.773, 7.712, 18.953], [1.365, 2.378, 22.197], [7.904, 7.627, 22.57], [0.564, 3.376, 14.986], [5.463, 7.633, 22.634], [5.181, 7.527, 16.286], [-0.107, 0.913, 17.624], [6.569, 4.126, 18.579], [9.126, 4.111, 18.864], [4.027, 4.13, 21.104], [6.616, 2.382, 22.201], [5.144, 9.378, 20.812], [2.733, 10.288, 16.727], [8.909, 0.817, 18.937], [2.219, 0.548, 13.857], [9.162, 5.789, 16.67], [3.674, 4.103, 18.94], [0.277, 9.443, 17.945], [0.213, 7.627, 22.629], [5.216, 4.082, 17.066], [5.467, 0.63, 22.627], [9.279, 7.625, 21.101], [5.46, 4.13, 22.633], [9.952, 7.832, 17.193], [4.033, 0.632, 21.1], [2.652, 7.626, 22.572], [6.611, 5.879, 22.204], [5.148, 2.382, 20.811], [7.734, 2.428, 18.479], [5.141, 5.881, 20.818], [2.296, 9.402, 18.501], [2.622, 9.377, 20.616], [2.768, 5.986, 18.54], [2.025, 6.625, 15.7], [8.699, 4.377, 13.652], [1.364, 9.374, 22.196], [5.647, 9.398, 16.711], [7.874, 9.377, 20.617], [2.673, 2.25, 18.551], [0.21, 4.125, 22.63], [9.284, 0.626, 21.099], [6.614, 9.378, 22.198], [3.962, 0.632, 18.819], [8.411, 8.49, 16.213], [1.36, 5.874, 22.201], [3.945, 5.819, 16.877], [4.703, 0.582, 16.745], [2.842, 3.07, 14.455], [1.394, 5.176, 17.164], [0.472, 7.798, 15.277], [9.82, 5.123, 12.068], [10.335, 0.305, 15.717], [4.64, 0.893, 14.696], [8.163, 9.312, 13.634], [9.844, 2.696, 13.63], [8.561, 10.206, 15.312], [8.155, 6.861, 14.461], [1.442, 9.792, 15.203], [4.289, 5.994, 13.579], [1.629, 7.506, 17.741], [7.099, 3.234, 13.968], [9.094, 7.336, 18.937], [4.106, 1.253, 12.156], [3.505, 7.059, 11.907]]}, "notes_on_the_results": {"known_limit": "Where our DFT code holds a lanthanide's 4f shell in the core, it uses pslibrary's PAW files with an added f projector. That projector was set by agreement with VASP, so a repeat in VASP isn't wholly independent. "}, "run_times": ["melt and quench of 2 cells with the learned potential PET-MAD, 64 runs (161 atoms): 2,188 to 4,863 s each on 4 vCPUs (AMD EPYC, Intel Xeon).", "r²SCAN relaxation in our DFT code, 128 runs (161 atoms): 121 to 919 s each on 16 vCPUs (AMD EPYC, Intel Xeon).", "HSE06 single point in our DFT code, 4 runs (161 atoms): 596 to 662 s each on 16 vCPUs (AMD EPYC)."]}